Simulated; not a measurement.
{"formula": "Na2CdSi2O6", "space_group": "Pmn2_1", "property": "relaxed structure and formation energy", "method": {"name": "r²SCAN", "program": "dft", "known_error": "On oxides and halides in our tests, it missed measured formation enthalpies by 0.07 eV per atom and volumes by 1% on average. Its competing phases and elements may have used any of our builds. Put on one zero, their energies agreed within 0.13 meV per atom in nine of ten, but about one magnetic run in fifty ended in another state."}, "notes": ["A learned potential took the relaxation's first steps, and DFT finished it. No distortion of lower symmetry was looked for, except any that an order of spins or orbitals brings, so the crystal may be unstable against one.", "The hull is built from a list of measured and predicted phases of these elements, in the same method. Most of those were relaxed by a learned potential and then loosely by DFT, which in a few left the potential's cell as it was.", "A label such as Na1 counts that element's sites, in the structure's order.", "The formation energy is relative to bcc Na, hcp Cd, diamond Si and O₂ molecules.", "Our list of phases has no other structure of this formula, so none was compared.", "The gap in r²SCAN is typically 20 to 30% too narrow, by our tests."], "structure": {"cell": {"a": 10.415, "b": 7.453, "c": 10.492}, "sites": [["Na", "2a", 0, 0.0078, 0], ["Na", "2a", 0, 0.2244, 0.2345], ["Na", "4b", 0.2251, 0.7849, 0.9945], ["Na", "4b", 0.2414, 0.7283, 0.5176], ["Cd", "2a", 0, 0.2339, 0.764], ["Cd", "2a", 0, 0.4831, 0.5108], ["Cd", "2a", 0, 0.7498, 0.7601], ["Si", "2a", 0, -0.0003, 0.4746], ["Si", "2a", 0, 0.5002, 0.0406], ["Si", "4b", 0.2232, 0.5308, 0.2517], ["Si", "4b", 0.2231, 0.9683, 0.2643], ["O", "2a", 0, 0.1771, 0.564], ["O", "2a", 0, 0.3213, 0.9558], ["O", "2a", 0, 0.6931, 0.9757], ["O", "2a", 0, 0.8036, 0.5385], ["O", "4b", 0.1253, 0.0266, 0.3817], ["O", "4b", 0.1241, 0.4743, 0.1366], ["O", "4b", 0.1359, 0.5229, 0.6992], ["O", "4b", 0.1359, 0.9777, 0.8138], ["O", "4b", 0.1722, 0.0462, 0.1332], ["O", "4b", 0.1759, 0.4497, 0.3856], ["O", "4b", 0.2202, 0.7487, 0.2624]], "relaxed_in": "r²SCAN", "before_relaxation": {"source": "a calculated one from the Materials Project", "space_group": "Pmn2_1", "cell": {"a": 10.547, "b": 7.557, "c": 10.662}, "sites": [["Na", "2a", 0, 0.0051, 0], ["Na", "2a", 0, 0.2278, 0.2356], ["Na", "4b", 0.2255, 0.7827, 0.99], ["Na", "4b", 0.2443, 0.7332, 0.5172], ["Cd", "2a", 0, 0.2349, 0.7634], ["Cd", "2a", 0, 0.4821, 0.5065], ["Cd", "2a", 0, 0.7507, 0.7561], ["Si", "2a", 0, 0.0008, 0.4734], ["Si", "2a", 0, 0.5021, 0.0373], ["Si", "4b", 0.2218, 0.5319, 0.2498], ["Si", "4b", 0.222, 0.966, 0.2645], ["O", "2a", 0, 0.177, 0.5628], ["O", "2a", 0, 0.3201, 0.9569], ["O", "2a", 0, 0.692, 0.9697], ["O", "2a", 0, 0.8052, 0.5372], ["O", "4b", 0.1249, 0.0282, 0.3809], ["O", "4b", 0.1248, 0.4813, 0.1322], ["O", "4b", 0.137, 0.5197, 0.698], ["O", "4b", 0.1368, 0.9792, 0.8121], ["O", "4b", 0.1714, 0.0396, 0.133], ["O", "4b", 0.1725, 0.4425, 0.3792], ["O", "4b", 0.2176, 0.7473, 0.2697]]}}, "values": {"formation_energy_eV_per_atom": -2.47, "energy_above_hull_meV_per_atom": 9, "cohesive_energy_eV_per_atom": 5.16, "band_gap_eV": 3.7, "gap_is_direct": true, "least_direct_gap_eV": 3.7, "density_g_per_cm3": 3.8, "volume_Å3_per_atom": 12.34, "magnetic_order": "none", "dimensions_of_bonding": 3, "is_polar": true, "nearest_neighbours_Å": {"Si–O": 1.58, "Cd–O": 2.11, "Na–O": 2.26}, "neighbours": {"Na1": "6 O at 2.29 to 2.42 Å [NaO₆ octahedron, angles 71 to 103°]", "Na2": "9 O (6 at 2.47 to 2.50 and 3 at 2.95 to 3.01 Å), 1 Si at 2.89 Å and 1 Na at 2.94 Å [1 more O at 3.48 Å]", "Na3": "8 O at 2.33 to 2.97 Å and 1 Na at 2.87 Å [1 more O at 3.46 Å]", "Na4": "8 O at 2.26 to 2.90 Å [1 more O at 3.32 Å]", "Cd1": "8 O (2 at 2.11 to 2.14 and 6 at 2.43 to 2.92 Å, the nearest two 173° apart) [distorted CdO₈ hexagonal bipyramid]", "Cd2": "6 O at 2.27 to 2.45 Å [CdO₆ octahedron, angles 71 to 108°]", "Cd3": "6 O (2 at 2.28, 3 at 2.30 and 1 at 2.36 Å) [CdO₆ octahedron, angles 76 to 104°]", "Si1, Si2, Si3 and Si4": "4 O at 1.58 to 1.66 Å [SiO₄ tetrahedron, angles 103 to 121°]", "O1": "1 Si at 1.62 Å, 2 Cd at 2.14 and 2.35 Å and 2 Na at 2.97 Å", "O2": "1 Si at 1.60 Å, 1 Cd at 2.11 Å (Si–O–Cd 142°) and 3 Na (1 at 2.38 and 2 at 2.79 Å)", "O3": "1 Si at 1.59 Å, 1 Cd at 2.30 Å and 3 Na (1 at 2.36 and 2 at 2.45 Å)", "O4 and O8": "1 Si at 1.61 Å, 2 Cd at 2.28 to 2.43 Å and 2 Na at 2.42 to 2.59 Å", "O5 and O6": "2 Si at 1.64 to 1.66 Å (154 to 156° apart) and 3 Na (2 at 2.41 to 2.50 and 1 at 2.90 to 2.95 Å)", "O7": "1 Si at 1.62 Å, 3 Cd (1 at 2.30, 1 at 2.45 and 1 at 2.67 Å) and 1 Na at 2.68 Å", "O9": "1 Si at 1.58 Å and 4 Na at 2.26 to 2.49 Å", "O10": "1 Si at 1.61 Å, 1 Cd at 2.27 Å and 3 Na (1 at 2.33, 1 at 2.59 and 1 at 2.95 Å)", "O11": "2 Si at 1.63 and 1.64 Å (176° apart), 2 Na at 2.69 and 2.82 Å and 1 Cd at 2.92 Å"}, "shortest_distances_of_other_pairs_Å": {"Na–Cd": 2.99, "Si–Si": 3.21, "Cd–Cd": 3.24, "Cd–Si": 3.25}, "lowest_mixture_of_other_formulas": [{"formula": "Na2Cd3Si3O10", "space_group": "C2/c", "share_of_atoms": 0.545, "formation_energy_eV_per_atom": -2.329, "structure_is_from": "the Materials Project"}, {"formula": "Na2Si2O5", "space_group": "P2_1/c", "share_of_atoms": 0.273, "formation_energy_eV_per_atom": -2.728, "structure_is_from": "the Materials Project"}, {"formula": "Na2SiO3", "space_group": "Cmc2_1", "share_of_atoms": 0.182, "formation_energy_eV_per_atom": -2.555, "structure_is_from": "the Materials Project"}], "energy_above_that_mixture_meV_per_atom": 9}, "notes_on_the_results": {"notes": ["Its formula gives only the ratio of its atoms. Judged by their distances, some form Si6O18 groups.", "Through its 6 to 9 O, each Na shares faces with 1 to 3 Na, 0 to 2 Cd and 0 to 1 Si, edges with 2 to 3 Na, 0 to 3 Cd and 0 to 5 Si, and corners with 0 to 8 Na, 0 to 1 Cd and 0 to 6 Si. Through its 8 O, Cd1 shares faces with 1 Na and 1 Cd, edges with 4 Na, 2 Cd and 4 Si, and corners with 5 Na and 2 Si. Through its 6 O, Cd2 shares faces with 2 Na and 2 Cd, edges with 3 Na, and corners with 6 Si. Through its 6 O, Cd3 shares faces with 1 Na and 1 Cd, edges with 4 Na and 2 Cd, and corners with 6 Si. Through its 4 O, each Si shares a face with 0 to 1 Na, edges with 4 to 5 Na and 0 to 1 Cd, and corners with 0 to 3 Na, 1 to 4 Cd and 2 Si (Si–O–Si 154 to 176°).", "The relaxed crystal is itself among the listed phases, one from the Materials Project, and the Materials Project or the COD lists a sample in its space group.", "No moments survive from a start with parallel spins.", "The band gap is direct, at Γ. The valence bands are as high at the zone-boundary point k = (0, 0.5, 0), to within 0.01 eV. Here k is in the reciprocal axes of the conventional cell."]}, "run_times": {"relaxation_and_ground_state": ["The learned potential PET-MAD, first guess at the structure, which DFT may not use (66 atoms): 28 s on 4 vCPUs (AMD EPYC).", "r²SCAN single point, 2 runs (66 atoms): 30 s (3×3×3 k-mesh, spin-polarised) and 32 s (54 k-points) on 16 vCPUs (AMD EPYC).", "r²SCAN relaxation (66 atoms, 3×3×3 k-mesh, 5 steps): 26 s on 16 vCPUs (AMD EPYC).", "r²SCAN single point with band energies, 2 runs (66 atoms, 3×3×3 k-mesh): 21 s (bands at 8 k-points) and 76 s (bands at 47 k-points) on 16 vCPUs (AMD EPYC).", "Together these used 51 vCPU-minutes."]}}